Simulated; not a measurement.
{"material": "amorphous Mg₀.₉Hf₀.₁O₁.₁ on Ge", "family": "amorphous insulators on silicon, germanium and other cubic channels", "design": {"channel": "Ge", "host": "Mg", "guest": "Hf", "share": 0.1, "nitrogen": 0}, "what": "one cell of amorphous Mg₀.₉Hf₀.₁O₁.₁", "formula": "Hf6Mg54O66", "method": "Quenched from the melt with the learned potential PET-MAD, which also gave the vibrations, and relaxed with its cell in r²SCAN (our DFT code). The gap with vibrations is from one snapshot, so its difference from the gap at rest is noisy. A gap is at Γ. It passes over one filled level for every 20 anions, and up to as many empty ones that are spread over fewer than ten atoms. The optical permittivity is from r²SCAN in VASP.", "check_against_measurements": {"summary": "This method failed its check, against internal photoemission from one group on 12 channels and photoemission from seven groups on silicon. Between channels, a change in the insulator's conduction edge over the channel's valence edge was 0.68 eV off (root mean square), where 0.5 was allowed and predicting no change gives 0.70. A change of insulator was 0.69 eV off for electrons, against 0.64, and 0.87 for holes, against 0.92. Without silica, both were about twice as far off as predicting no change. Against internal photoemission, the conduction edges of insulators other than silica lay 0.5 eV too low on silicon, on average, and 0.5 eV too high on germanium. Barriers for holes were 0.7 eV too high on average, and Al₂O₃'s and HfO₂'s on silicon 0.9 to 2.3 eV too high. Nine of the alloy channels weren't compared, SiGe among them. The channel's gap, which the barrier for electrons subtracts, is unchecked, as are the density, the permittivity and the bonds.", "properties": {}}, "caveats": ["By our own rule, a cell is partly crystallised if its cations' strongest Bragg peak is over half a perfect crystal's. Glassy ones have 0.15 to 0.4 of it, and some lie between.", "The hybrid's gaps of these glasses can miss those of real films by about 2 eV either way. Silica's is 9.9 eV against a measured 8.9 (Afanas'ev and Stesmans, 2000)."], "quench_ps": 13.8, "partly_crystallised": false, "density_g_cm3": 3.86, "optical_permittivity_zz": 3.04, "gap_ev": {"r2scan": 3.611, "hse06": 4.562, "dielectric_dependent_pbe0": 6.04, "dielectric_dependent_pbe0_with_vibrations": 5.841}, "cations": {"Hf": {"anions_around": 5.667, "median_bond_angstrom": 2.078}, "Mg": {"anions_around": 4.611, "median_bond_angstrom": 2.02}}, "largest_force_left_ev_angstrom": 0.045, "structure_from_learned_potential": {"lattice_angstrom": [[11.407, 0.0, 0.0], [0.0, 11.407, 0.0], [0.0, 0.0, 11.407]], "sites_fractional": [["O", 0.1165, 0.1905, 0.487], ["Mg", 0.3582, 0.5315, 0.6943], ["O", 0.9134, 0.9184, 0.8957], ["Mg", 0.3517, 0.8088, 0.0381], ["O", 0.3484, 0.7341, 0.6235], ["O", 0.8334, 0.051, 0.1168], ["O", 0.0033, 0.7139, 0.9596], ["O", 0.7551, 0.3551, 0.7292], ["Mg", 0.8519, 0.9848, 0.7501], ["Mg", 0.3955, 0.0548, 0.0367], ["O", 0.0582, 0.3326, 0.6895], ["O", 0.9368, 0.1453, 0.8059], ["O", 0.3338, 0.9413, 0.1599], ["O", 0.5132, 0.5319, 0.7946], ["Mg", 0.7652, 0.0899, 0.3784], ["O", 0.7656, 0.4505, 0.3857], ["Mg", 0.8809, 0.7904, 0.2834], ["O", 0.4351, 0.0634, 0.3538], ["Mg", 0.262, 0.1194, 0.5584], ["Mg", 0.1719, 0.1947, 0.1031], ["Hf", 0.8098, 0.2362, 0.1497], ["Mg", 0.7131, 0.2351, 0.6087], ["Mg", 0.3554, 0.789, 0.7837], ["Mg", 0.4433, 0.3809, 0.4765], ["Mg", 0.6418, 0.7075, 0.1319], ["Mg", 0.4592, 0.8986, 0.2782], ["O", 0.3807, 0.7671, 0.3669], ["Mg", 0.8974, 0.3475, 0.3906], ["Mg", 0.344, 0.3062, 0.9477], ["Mg", 0.9461, 0.5809, 0.8642], ["O", 0.7856, 0.8663, 0.6474], ["O", 0.2349, 0.964, 0.4841], ["O", 0.017, 0.6375, 0.3015], ["O", 0.3995, 0.4335, 0.0521], ["Mg", 0.321, 0.6276, 0.4734], ["O", 0.0533, 0.4231, 0.4247], ["O", 0.1653, 0.2963, 0.9505], ["O", 0.6721, 0.0922, 0.5224], ["O", 0.4316, 0.181, 0.8558], ["Mg", 0.4096, 0.2724, 0.7011], ["Mg", 0.1727, 0.6295, 0.9589], ["O", 0.8293, 0.685, 0.1457], ["O", 0.6692, 0.1488, 0.2391], ["O", 0.2932, 0.5283, 0.3072], ["Mg", 0.2676, 0.0243, 0.326], ["Mg", 0.9028, 0.4043, 0.6476], ["Mg", 0.6086, 0.4513, 0.6724], ["Mg", 0.1567, 0.9324, 0.1378], ["O", 0.4826, 0.3401, 0.3129], ["Mg", 0.8933, 0.8727, 0.5142], ["O", 0.458, 0.6935, 0.0979], ["O", 0.6741, 0.6104, 0.6374], ["O", 0.6816, 0.8361, 0.0046], ["Mg", 0.6507, 0.6436, 0.8174], ["O", 0.5959, 0.6135, 0.2875], ["Mg", 0.6402, 0.9468, 0.6144], ["O", 0.3229, 0.2823, 0.5478], ["O", 0.1861, 0.7967, 0.033], ["Mg", 0.6216, 0.4415, 0.2891], ["Mg", 0.0006, 0.6211, 0.4723], ["O", 0.8135, 0.677, 0.832], ["Mg", 0.5261, 0.6952, 0.6114], ["Mg", 0.5063, 0.1294, 0.5022], ["Mg", 0.4248, 0.6398, 0.2595], ["O", 0.3915, 0.9261, 0.9003], ["O", 0.2122, 0.5415, 0.5816], ["Mg", 0.1068, 0.1619, 0.8607], ["O", 0.1084, 0.5665, 0.8122], ["Hf", 0.0812, 0.8645, 0.9059], ["O", 0.976, 0.9978, 0.6148], ["O", 0.4592, 0.5349, 0.5472], ["O", 0.9025, 0.1924, 0.3064], ["O", 0.5633, 0.0417, 0.0221], ["O", 0.6197, 0.8596, 0.2399], ["O", 0.1857, 0.1063, 0.7184], ["Mg", 0.7324, 0.4413, 0.9972], ["O", 0.9025, 0.5606, 0.5973], ["O", 0.7237, 0.2591, 0.9762], ["O", 0.9621, 0.2245, 0.0495], ["Mg", 0.8499, 0.2865, 0.8628], ["Mg", 0.1568, 0.4053, 0.8072], ["Mg", 0.8334, 0.5307, 0.2323], ["O", 0.8765, 0.2571, 0.5473], ["Hf", 0.1158, 0.4897, 0.2682], ["O", 0.8984, 0.4362, 0.9339], ["O", 0.8615, 0.9488, 0.3647], ["O", 0.4188, 0.0451, 0.6247], ["O", 0.1127, 0.5428, 0.0938], ["Mg", 0.3842, 0.8747, 0.5152], ["Mg", 0.7588, 0.5734, 0.4946], ["Hf", 0.0112, 0.1679, 0.6218], ["O", 0.5575, 0.8358, 0.5149], ["Mg", 0.6796, 0.9846, 0.1394], ["Hf", 0.4609, 0.5654, 0.9658], ["Mg", 0.1397, 0.6686, 0.674], ["Mg", 0.1239, 0.9057, 0.6022], ["O", 0.1173, 0.0304, 0.98], ["O", 0.727, 0.4007, 0.1607], ["O", 0.6673, 0.0321, 0.7923], ["Mg", 0.8374, 0.7711, 0.9756], ["Mg", 0.0225, 0.3891, 0.0487], ["Mg", 0.9552, 0.0192, 0.2414], ["O", 0.1776, 0.3235, 0.222], ["Mg", 0.0804, 0.2222, 0.3245], ["O", 0.9538, 0.4076, 0.213], ["O", 0.8086, 0.7218, 0.4276], ["Mg", 0.4994, 0.1823, 0.2402], ["Mg", 0.3447, 0.0497, 0.7784], ["O", 0.1728, 0.8335, 0.7609], ["Hf", 0.5831, 0.9136, 0.8905], ["Mg", 0.6017, 0.1662, 0.9053], ["O", 0.3581, 0.2025, 0.1117], ["O", 0.3236, 0.3919, 0.7889], ["Mg", 0.9299, 0.0675, 0.9821], ["Mg", 0.0222, 0.698, 0.1326], ["O", 0.0363, 0.7622, 0.5641], ["O", 0.5513, 0.2993, 0.5974], ["Mg", 0.1694, 0.3753, 0.5455], ["Mg", 0.6419, 0.7646, 0.3812], ["Mg", 0.3456, 0.3722, 0.2065], ["O", 0.3306, 0.6654, 0.8986], ["O", 0.5425, 0.782, 0.7804], ["O", 0.6359, 0.5812, 0.9868], ["Mg", 0.8254, 0.7027, 0.667], ["O", 0.129, 0.0785, 0.2357], ["O", 0.0061, 0.8644, 0.1803]]}, "structure_after_r2scan": {"lattice_angstrom": [[11.452, -0.016, -0.045], [-0.016, 11.407, 0.112], [-0.045, 0.112, 11.327]], "sites_fractional": [["O", 0.1158, 0.1772, 0.4871], ["Mg", 0.3672, 0.5453, 0.7158], ["O", 0.9157, 0.9178, 0.8946], ["Mg", 0.3555, 0.819, 0.0471], ["O", 0.3418, 0.7255, 0.6302], ["O", 0.8345, 0.0511, 0.1163], ["O", 0.0072, 0.7151, 0.9589], ["O", 0.7529, 0.3496, 0.7325], ["Mg", 0.849, 0.9837, 0.7483], ["Mg", 0.3994, 0.059, 0.0363], ["O", 0.0602, 0.3321, 0.6893], ["O", 0.9362, 0.1448, 0.8048], ["O", 0.335, 0.9464, 0.1638], ["O", 0.5237, 0.5248, 0.8015], ["Mg", 0.7642, 0.0887, 0.378], ["O", 0.7663, 0.4481, 0.3832], ["Mg", 0.8856, 0.7868, 0.2876], ["O", 0.4321, 0.0667, 0.3586], ["Mg", 0.261, 0.1163, 0.5602], ["Mg", 0.1795, 0.1938, 0.1045], ["Hf", 0.8098, 0.2382, 0.1477], ["Mg", 0.7111, 0.2295, 0.6129], ["Mg", 0.3577, 0.7935, 0.786], ["Mg", 0.4404, 0.3828, 0.4762], ["Mg", 0.6444, 0.7101, 0.1329], ["Mg", 0.459, 0.902, 0.2877], ["O", 0.3738, 0.7656, 0.3675], ["Mg", 0.8945, 0.3421, 0.3931], ["Mg", 0.3449, 0.31, 0.9479], ["Mg", 0.9517, 0.5846, 0.8604], ["O", 0.7804, 0.8646, 0.648], ["O", 0.2326, 0.96, 0.4864], ["O", 0.0165, 0.6293, 0.3075], ["O", 0.4038, 0.4348, 0.0523], ["Mg", 0.3138, 0.6252, 0.4708], ["O", 0.0575, 0.3948, 0.414], ["O", 0.1667, 0.2972, 0.9516], ["O", 0.6686, 0.0908, 0.5217], ["O", 0.429, 0.1841, 0.8555], ["Mg", 0.4053, 0.2803, 0.7011], ["Mg", 0.1782, 0.6307, 0.9583], ["O", 0.8319, 0.6859, 0.1476], ["O", 0.6684, 0.1484, 0.2369], ["O", 0.2958, 0.5246, 0.3061], ["Mg", 0.2649, 0.0273, 0.3287], ["Mg", 0.9, 0.3997, 0.6532], ["Mg", 0.6128, 0.4475, 0.6758], ["Mg", 0.1582, 0.9328, 0.1389], ["O", 0.4846, 0.3409, 0.3143], ["Mg", 0.8878, 0.874, 0.515], ["O", 0.4561, 0.6952, 0.0965], ["O", 0.6725, 0.6078, 0.6315], ["O", 0.6845, 0.8367, 0.002], ["Mg", 0.6536, 0.647, 0.8138], ["O", 0.5944, 0.6145, 0.2897], ["Mg", 0.6352, 0.9425, 0.6129], ["O", 0.3197, 0.2819, 0.5472], ["O", 0.1931, 0.7969, 0.031], ["Mg", 0.6229, 0.4424, 0.2857], ["Mg", 0.0203, 0.6158, 0.4848], ["O", 0.8165, 0.6761, 0.8274], ["Mg", 0.5241, 0.6914, 0.6051], ["Mg", 0.5034, 0.1306, 0.5077], ["Mg", 0.4247, 0.6414, 0.2612], ["O", 0.3937, 0.9264, 0.9028], ["O", 0.1785, 0.5561, 0.5521], ["Mg", 0.105, 0.1654, 0.8613], ["O", 0.1134, 0.5702, 0.8085], ["Hf", 0.0836, 0.8675, 0.906], ["O", 0.97, 0.9987, 0.6152], ["O", 0.446, 0.5331, 0.5544], ["O", 0.9009, 0.1907, 0.3062], ["O", 0.565, 0.042, 0.0185], ["O", 0.6143, 0.8607, 0.238], ["O", 0.1849, 0.1065, 0.7216], ["Mg", 0.7346, 0.4449, 0.9913], ["O", 0.9024, 0.5534, 0.5925], ["O", 0.7197, 0.2622, 0.9761], ["O", 0.9544, 0.2275, 0.0375], ["Mg", 0.8528, 0.2832, 0.8705], ["Mg", 0.155, 0.4076, 0.8082], ["Mg", 0.838, 0.5272, 0.2297], ["O", 0.8732, 0.2548, 0.5506], ["Hf", 0.118, 0.4857, 0.2684], ["O", 0.9015, 0.4388, 0.9283], ["O", 0.859, 0.9474, 0.3624], ["O", 0.4164, 0.0368, 0.6278], ["O", 0.1152, 0.5428, 0.0937], ["Mg", 0.378, 0.8711, 0.519], ["Mg", 0.7631, 0.5715, 0.4896], ["Hf", 0.0109, 0.1671, 0.6215], ["O", 0.5508, 0.8353, 0.5101], ["Mg", 0.6804, 0.987, 0.1401], ["Hf", 0.467, 0.5685, 0.9695], ["Mg", 0.1489, 0.6771, 0.6733], ["Mg", 0.1163, 0.9091, 0.6023], ["O", 0.1187, 0.0315, 0.9818], ["O", 0.7274, 0.4028, 0.1573], ["O", 0.6681, 0.0353, 0.7898], ["Mg", 0.8392, 0.7695, 0.9727], ["Mg", 0.0245, 0.3884, 0.0469], ["Mg", 0.9563, 0.0186, 0.2423], ["O", 0.1803, 0.323, 0.2165], ["Mg", 0.0792, 0.2273, 0.3261], ["O", 0.9542, 0.4045, 0.2069], ["O", 0.8045, 0.7258, 0.431], ["Mg", 0.5004, 0.1843, 0.243], ["Mg", 0.3425, 0.0513, 0.781], ["O", 0.1758, 0.839, 0.7623], ["Hf", 0.5849, 0.9161, 0.8894], ["Mg", 0.6017, 0.1692, 0.9013], ["O", 0.3618, 0.2038, 0.1119], ["O", 0.3196, 0.3968, 0.7858], ["Mg", 0.9294, 0.0659, 0.9805], ["Mg", 0.0237, 0.6962, 0.1344], ["O", 0.0266, 0.7649, 0.5735], ["O", 0.5495, 0.2976, 0.5989], ["Mg", 0.1683, 0.3775, 0.5461], ["Mg", 0.6432, 0.7661, 0.381], ["Mg", 0.3473, 0.3735, 0.2065], ["O", 0.3347, 0.6526, 0.8837], ["O", 0.5422, 0.7847, 0.7776], ["O", 0.6409, 0.5886, 0.9903], ["Mg", 0.829, 0.7004, 0.6589], ["O", 0.1284, 0.0802, 0.235], ["O", 0.0115, 0.8619, 0.1848]]}, "run_times": ["r²SCAN and HSE06 on the channel's crystal in our DFT code (8 atoms): 44 s on 16 vCPUs (Intel Xeon).", "melt, quench and vibrations of the glass with PET-MAD, 6 runs (126 atoms): 3,063 to 3,180 s each on 4 vCPUs (AMD EPYC).", "r²SCAN relaxation of the glass in our DFT code, 6 runs (126 atoms): 109 to 370 s each on 16 vCPUs (AMD EPYC, Intel Xeon).", "levels of the glass in our DFT code, once with HSE06 and twice with dielectric-dependent PBE0, 6 runs (126 atoms): 371 to 721 s each on 16 vCPUs (AMD EPYC).", "melt and quench of the insulator on the channel with PET-MAD, 10 runs (257 atoms): 1,273 to 5,210 s each on 16 vCPUs (AMD EPYC).", "r²SCAN relaxation of the stack in our DFT code, 10 runs (257 atoms): 260 to 1,007 s each on 16 vCPUs (AMD EPYC, Intel Xeon)."]}